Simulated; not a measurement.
{"molecule": "IrCl", "what": "The cross section and rate for the ionisation of iridium monochloride by electrons, with its polarisability, in the gas", "formula": "ClIr", "about": "Each species is calculated as one molecule in vacuum, in its lowest form found. Molecules are chosen to fill series, and some have never been made.", "series": ["The ions of MCl, in the gas", "The ions of IrX, in the gas", "The ions of IrOₙCl, in the gas", "The ions of IrHₙCl, in the gas", "The ions of IrFₙCl, in the gas", "The ions of IrClₙ, in the gas", "The ions of IrClBrₙ, in the gas", "The ions of IrCl(CO)ₙ, in the gas", "The ions of IrCl(PF3)ₙ, in the gas"], "method": {"structure": "The lowest form found of the neutral, a triplet, from starts that the learned potential OrbMol-v2 proposed. It was relaxed in ωB97X-D3(BJ), in PySCF.", "cross_section": "The binary-encounter-Bethe (BEB) model of Kim and Rudd (Phys. Rev. A 50, 3954), a formula with no fitted constant, on the binding and kinetic energies of Hartree–Fock orbitals from PySCF 2.15.1. Those are in def2-TZVP. The level with the largest share (99%) of the orbital that ωB97X-D3(BJ)'s ion lacks is moved to ωB97M-V's vertical ionisation energy, as is any that lies above that, and the others keep Hartree–Fock's energies, which are often too deep. The rates depend strongly on those levels, so they're rougher than the peak. It's the total over all the ions that a collision gives, but leaves out excitation followed by autoionisation. Orbitals of like energies are listed together. Atoms beyond Ne have that basis uncontracted, and SBKJC core potentials, after Huo and Kim (Chem. Phys. Lett. 319, 576). Ionisation from those cores is left out.", "on_G₀W₀'s_levels": "The same sum, on ωB97X-D3(BJ)'s orbitals in that basis, with their binding energies from PySCF's G₀W₀ (density-fitted, by analytic continuation), and with no level moved. Each estimates a band of the photoelectron spectrum, without spin–orbit coupling, though beyond about 20 eV a real band often breaks up into satellites. Levels that DFT puts deeper than 40 eV only keep DFT's energies, and are marked so. A level's make-up is Löwdin's, in the free atoms' orbitals. Each spin has levels of its own, which only roughly stand for the ion's multiplets.", "dipole_and_polarisability": "ωB97M-V without its VV10 term, in PySCF, with all electrons in x2c-TZVPPall and diffuse functions. The polarisability is the electronic part alone, from the dipole in small static fields."}, "checks_against_measurements": ["On 1 measured peak cross section of a transition metal's compound, BEB on Hartree–Fock's levels is off by 0.30 Å² (2.0%), but that is too few to judge. BEB on G₀W₀'s levels is off by 9.7%.", "The rates, and the cross sections away from the peak, aren't checked.", "On 23 measured first photoelectron bands of transition metals' compounds (mostly closed shells), G₀W₀ is off by a mean of 0.25 eV (2.6%) and at most 0.7 eV, which passes the limit of 5% that was set beforehand. Their deeper levels aren't checked.", "On 16 measured polarisabilities (of hydrides, halides, three metallocenes and OsO4), ωB97M-V is off by a mean of 0.31 Å³ (3.6%), which passes the limit of 6% that was set beforehand, as do its trends. It had no case like this one, so this counts as unchecked."], "doubts": ["Some of these results are doubtful; see the notes after them."], "vertical_ionisation_energy_eV": {"ωB97M-V": 9.13, "PBE0-D3(BJ)": 9.03, "r²SCAN-D4": 9.11, "B2GP-PLYP-D3(BJ)": 9.12, "CCSD(T)": 9.08}, "Hartree–Fock_orbitals_[binding_eV,kinetic_eV,electrons]": [[8.9, 36.6, 1, "moved to the ionisation energy"], [10.2, 36.8, 1], [10.2, 48.6, 2], [10.7, 39.7, 2], [12.4, 57.2, 2], [12.6, 31.7, 2], [14.0, 31.1, 1], [14.3, 45.8, 2], [14.6, 36.9, 1], [28.4, 15.7, 2], [64.5, 60.5, 3], [68.6, 59.8, 3], [112.5, 45.9, 1], [115.3, 45.3, 1]], "BEB_cross_section_Å²": {"10 eV": 0.0653, "12 eV": 0.631, "15 eV": 1.99, "20 eV": 4.29, "30 eV": 7.05, "50 eV": 9.1, "70 eV": 9.42, "100 eV": 9.1, "200 eV": 7.21, "500 eV": 4.24, "1000 eV": 2.57}, "its_peak": {"eV": 70, "Å²": 9.42}, "BEB_rate_coefficient_for_Maxwellian_electrons_m³_per_s": {"kT = 2 eV": {"value": 3.3e-16, "with_the_methods'_highest_and_lowest_ionisation_energies": [3.3e-16, 3.4e-16]}, "kT = 3 eV": {"value": 2.6e-15, "with_the_methods'_highest_and_lowest_ionisation_energies": [2.6e-15, 2.6e-15]}, "kT = 5 eV": {"value": 1.5e-14, "with_the_methods'_highest_and_lowest_ionisation_energies": [1.5e-14, 1.6e-14]}, "kT = 10 eV": {"value": 7.3e-14, "with_the_methods'_highest_and_lowest_ionisation_energies": [7.3e-14, 7.4e-14]}}, "on_G₀W₀'s_levels": {"G₀W₀_levels_[binding_eV,kinetic_eV,electrons,make-up]": [[8.7, 37.0, 1, "51% Ir 5d, 40% Ir 6s"], [9.1, 51.8, 2, "79% Ir 5d, 20% Cl 3p"], [9.7, 37.7, 1, "49% Ir 5d, 39% Ir 6s"], [9.8, 47.0, 2, "56% Ir 5d, 43% Cl 3p"], [10.6, 56.5, 2, "93% Ir 5d"], [11.9, 28.7, 2, "73% Cl 3p, 26% Ir 5d"], [12.7, 36.9, 1, "50% Ir 5d, 50% Cl 3p"], [12.7, 36.9, 1, "50% Cl 3p, 50% Ir 5d"], [13.4, 31.4, 1, "69% Cl 3p, 23% Ir 5d"], [13.7, 33.6, 1, "63% Cl 3p, 29% Ir 5d"], [24.5, 15.9, 2, "91% Cl 3s"], [58.9, 60.8, 3, "100% Ir 5p", "DFT's"], [60.6, 60.5, 3, "100% Ir 5p", "DFT's"], [102.9, 46.7, 2, "100% Ir 5s", "DFT's"]], "BEB_cross_section_Å²": {"10 eV": 0.269, "12 eV": 1.17, "15 eV": 2.99, "20 eV": 5.58, "30 eV": 8.63, "50 eV": 10.7, "70 eV": 11.0, "100 eV": 10.5, "200 eV": 8.2, "500 eV": 4.78, "1000 eV": 2.89}, "its_peak": {"eV": 66, "Å²": 11.0}, "BEB_rate_coefficient_for_Maxwellian_electrons_m³_per_s": {"kT = 2 eV": 5.7e-16, "kT = 3 eV": 3.9e-15, "kT = 5 eV": 2.1e-14, "kT = 10 eV": 9.3e-14}, "agreement": "Its first level, at 8.69 eV, is 5% below ωB97M-V's vertical ionisation energy without its spin–orbit shift. Its peak is 17% above that on Hartree–Fock's levels, and its rate at kT = 3 eV is 52% above theirs."}, "in_ωB97M-V": {"dipole_moment_D": 3.44, "mean_polarisability_Å³": 8.21}, "atoms_in_ωB97X-D3(BJ)_Å": "Ir 0.000 0.000 0.000; Cl -2.148 -0.001 -0.364", "notes_on_the_results": {"doubts": ["The lowest state of IrCl⁺ at the neutral's structure differs from the neutral's by more than one electron's orbital, so a spectrum's first strong band may be another's."]}, "run_times": ["ωB97X-D3(BJ) relaxations of a neutral species, with its vibrations, and its single points in four functionals and with spin–orbit coupling, and its ions at that structure, its Hartree–Fock orbitals and its dipole in small fields, in PySCF (2 atoms): 523 s on 4 vCPUs (Intel Xeon).", "ωB97X-D3(BJ) single points of a neutral and its cation, with the neutral's Hartree–Fock orbitals and G0W0 levels, in PySCF (2 atoms): 42 s on 4 vCPUs (AMD EPYC)."]}